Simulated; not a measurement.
{"formula": "AlAs3O9", "space_group": "Cc", "property": "dielectric response", "method": {"name": "r²SCAN perturbation theory, at 0 K", "program": "dft", "known_error": "In our tests against measurements, in r²SCAN, electronic permittivities of main-group and closed-shell compounds were typically 4% too high (65 crystals), and static ones under 20 were 4% off (85, mostly measured at room temperature)."}, "notes": ["The indices and the reflectance, at normal incidence, hold well below the gap and above the vibrations, and the polarisability is by Clausius and Mossotti's relation. A single permittivity is a mean over directions, and the single index and the reflectance follow from the mean electronic permittivity. The principal indices are listed lowest first, and the birefringence is their spread.", "Tensors have x along a and y in the plane of a and b, and a Born tensor is that of the atom at its site's listed position, with a row for each direction of the field. An element's sites are numbered in the structure's order.", "The listed frequencies are harmonic, at Γ and transverse, with each degenerate set given once. Stability away from Γ wasn't calculated.", "The static permittivity is for a cell that keeps its shape, so it leaves out any part from a piezoelectric strain.", "The remaining notes are on the crystal's structure and ground state.", "The gap in r²SCAN is typically 20 to 30% too narrow, by our tests."], "structure": {"cell": {"a": 13.337, "b": 6.591, "c": 9.596, "beta": 126.55}, "sites": [["Al", "4a", 0, 0.233, 0], ["As", "4a", 0.1271, 0.1036, 0.8158], ["As", "4a", 0.2391, 0.468, 0.7317], ["As", "4a", 0.3711, 0.0826, 0.681], ["O", "4a", 0.0114, 0.106, 0.8326], ["O", "4a", 0.1123, 0.038, 0.1647], ["O", "4a", 0.145, 0.3515, 0.7758], ["O", "4a", 0.1455, 0.3772, 0.0721], ["O", "4a", 0.2688, 0.2813, 0.6321], ["O", "4a", 0.2768, 0.077, 0.0062], ["O", "4a", 0.3613, 0.4411, 0.4152], ["O", "4a", 0.4064, 0.0384, 0.3544], ["O", "4a", 0.4823, 0.1678, 0.6705]], "relaxed_in": "r²SCAN", "starting_structure": "a calculated one from the Alexandria database"}, "values": {"static_permittivity": 6.83, "electronic_permittivity": 2.97, "ionic_permittivity": 3.85, "refractive_index": 1.72, "principal_refractive_indices": [1.714, 1.726, 1.733], "birefringence": 0.018, "reflectance_below_the_gap": 0.071, "electronic_polarisability_Å3_per_formula_unit": 16.0, "static_permittivity_tensor": [[6.57, 0, -0.04], [0, 7.49, 0], [-0.04, 0, 6.43]], "electronic_permittivity_tensor": [[2.99, 0, -0.02], [0, 2.98, 0], [-0.02, 0, 2.95]], "born_charges_e": [{"site": "Al", "mean": 3.63, "tensor": [[3.67, -0.13, -0.84], [0.36, 3.67, 0.01], [0.94, -0.26, 3.54]]}, {"site": "As1", "mean": 3.7, "tensor": [[3.41, 0.8, 0.03], [-0.52, 3.7, -0.09], [0.05, 0.14, 4.01]]}, {"site": "As2", "mean": 3.73, "tensor": [[3.92, -0.23, 0.1], [0.41, 4.09, 0.25], [-0.27, -0.1, 3.17]]}, {"site": "As3", "mean": 3.72, "tensor": [[3.73, -0.17, 0.53], [-0.19, 3.72, -0.17], [-0.51, 0.52, 3.71]]}, {"site": "O1", "mean": -1.57, "tensor": [[-2.04, 0.25, 0.49], [0.26, -1.27, -0.25], [0.25, -0.22, -1.41]]}, {"site": "O2", "mean": -1.54, "tensor": [[-1.2, 0.19, 0.05], [-0.02, -1.66, 0.69], [-0.04, 0.71, -1.76]]}, {"site": "O3", "mean": -1.74, "tensor": [[-1.87, -1.03, 0.28], [-0.99, -2.29, 0.34], [0.45, 0.55, -1.05]]}, {"site": "O4", "mean": -1.61, "tensor": [[-1.54, -0.36, -0.25], [-0.45, -1.75, -0.6], [-0.45, -0.48, -1.54]]}, {"site": "O5", "mean": -1.78, "tensor": [[-1.97, 1.22, 0.22], [1.12, -2.37, -0.24], [0.44, -0.48, -1.0]]}, {"site": "O6", "mean": -1.82, "tensor": [[-1.26, 0.22, -0.63], [0.44, -1.34, 0.99], [-0.72, 0.79, -2.87]]}, {"site": "O7", "mean": -1.58, "tensor": [[-1.6, 0.42, -0.43], [0.59, -1.56, 0.56], [-0.5, 0.39, -1.58]]}, {"site": "O8", "mean": -1.54, "tensor": [[-1.13, -0.14, -0.05], [0.06, -1.67, -0.65], [0.04, -0.75, -1.82]]}, {"site": "O9", "mean": -1.6, "tensor": [[-2.13, -0.47, 0.51], [-0.31, -1.26, 0.24], [0.32, 0.14, -1.4]]}], "infrared_active_frequencies_cm-1": [84, 95, 96, 115, 121, 122, 126, 143, 152, 167, 169, 182, 182, 192, 203, 212, 213, 217, 231, 233, 251, 267, 269, 269, 279, 280, 288, 292, 304, 307, 312, 317, 332, 338, 340, 345, 348, 355, 362, 366, 376, 395, 398, 417, 429, 440, 456, 458, 466, 479, 486, 505, 506, 510, 537, 552, 561, 813, 838, 850, 852, 891, 893, 923, 931, 938, 941, 943, 952, 964, 971, 974, 976, 994, 1040], "permittivity_that_each_adds": [0.01, 0.01, 0.0, 0.04, 0.02, 0.0, 0.0, 0.02, 0.0, 0.02, 0.04, 0.0, 0.02, 0.0, 0.09, 0.06, 0.01, 0.02, 0.01, 0.01, 0.08, 0.05, 0.2, 0.01, 0.03, 0.08, 0.14, 0.0, 0.34, 0.0, 0.03, 0.26, 0.41, 0.06, 0.02, 0.17, 0.02, 0.01, 0.0, 0.16, 0.0, 0.1, 0.04, 0.01, 0.01, 0.13, 0.0, 0.02, 0.1, 0.09, 0.0, 0.11, 0.1, 0.01, 0.05, 0.05, 0.0, 0.1, 0.0, 0.15, 0.01, 0.13, 0.03, 0.0, 0.0, 0.0, 0.01, 0.06, 0.03, 0.02, 0.0, 0.01, 0.03, 0.02, 0.0], "other_optical_frequencies_cm-1": [], "highest_polar_longitudinal_frequency_cm-1": 1040}, "ground_state": {"method": "r²SCAN", "program": "dft", "energy_above_hull_meV_per_atom": 29, "magnetic_order": "none"}, "notes_on_the_results": {"notes": ["Of the 3.85 that the ions add to the mean permittivity, 0.41 comes from the vibration at 332 cm⁻¹ (kinetic energy 57% O, 27% Al and 16% As) and 0.34 from that at 304 cm⁻¹ (71% O and 19% As). The lowest vibration that adds 0.1 or more is at 269 cm⁻¹ (63% O, 25% As and 13% Al), and adds 0.20. The polar vibrations' mean frequency, weighted by what each adds and taken over inverse squares, is 332 cm⁻¹. That leaves out those under 143 cm⁻¹, which together add only 0.09.", "The lowest optical vibration's kinetic energy is 68% O and 31% As, and the highest one's 82% O and 18% As."]}, "run_times": {"this_property": ["r²SCAN DFPT Γ-point phonons, permittivity and Born charges with their ground state (26 atoms, 36 k-points, further k-points of its own for the field's response): 2.0 min on 16 vCPUs (Intel Xeon)."]}}